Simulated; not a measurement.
{"formula": "Ta4CoSi", "space_group": "I422", "property": "plasma frequency and Fermi velocity", "method": {"name": "r²SCAN", "program": "The DFT code and BoltzTraP2 26.3.1", "known_error": "In our tests on 28 metals, its plasma frequencies missed the measured ones by 13% in the median and were mostly too high, most of all in the magnets Fe and FeSn, at 1.7 and 2.6 times the measured."}, "notes": ["BoltzTraP2 interpolated the bands from 273 irreducible k-points. The sums over the Fermi surface are at 300 K, without spin–orbit coupling. The plasma frequency is Drude's, unscreened. All electrons are taken to have one mean free path λ, which isn't calculated. Correlations that make electrons heavier are left out.", "These are the figures of the magnetic order that is given, and can change much with that order."], "caution": "The crystal's structure or ground state is in some doubt; see the notes after the results.", "values": {"plasma_frequency_eV": 2.46, "rms_fermi_velocity_1e5_m_per_s": 2.2, "resistivity_times_mean_free_path_1e-16_ohm_m2": 19.7, "lowest_plasma_frequency_eV": 2.28, "highest_plasma_frequency_eV": 2.78, "resistivity_times_mean_free_path_along_best_axis_1e-16_ohm_m2": 15.7, "resistivity_times_mean_free_path_along_worst_axis_1e-16_ohm_m2": 22.6}, "structure": {"cell": {"a": 6.154, "c": 4.973}, "sites": [["Ta", "8j", 0.1605, 0.6605, 0.25], ["Co", "2a", 0, 0, 0], ["Si", "2b", 0, 0, 0.5]], "relaxed_in": "r²SCAN", "starting_structure": "a calculated one from the Open Quantum Materials Database"}, "ground_state": {"method": "r²SCAN", "program": "dft", "energy_above_hull_meV_per_atom": 0, "magnetic_order": "antiferromagnetic"}, "notes_on_the_results": {"notes": ["The plasma frequency is 2.28 eV in the ab plane and 2.78 along c, with a root mean square of 2.46. On their own k-mesh, these sums have 0.75 states per eV and atom at the Fermi level.", "The resistivity times λ is 22.6 × 10⁻¹⁶ Ω m² in the ab plane and 15.7 along c, with a harmonic mean of 19.7.", "The remaining notes are on the crystal's structure and ground state.", "DFT often gives a metal weak moments that the real one lacks, so this one's may not be real."]}, "run_times": {"this_property": ["r²SCAN single point with band energies, 5 runs (12 atoms, 500 k-points, spin-polarised): from 36 s (bands at 54 k-points) to 74 s (bands at 320 k-points) on 16 vCPUs (AMD EPYC), summing to 4.5 min.", "BoltzTraP2, band interpolation and Boltzmann transport, 3 runs (12 atoms, 20 bands): from 5 s (120 irreducible k-points) to 8 s (273 irreducible k-points) on 4 vCPUs (AMD EPYC), summing to 19 s.", "Together these used 73 vCPU-minutes."]}}